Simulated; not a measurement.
{"formula": "Ba2AgSb", "space_group": "Fm-3m", "property": "point defect", "of": {"defect": "As on Sb's site"}, "method": {"name": "HSE06 supercell at one k-point, with the atoms held where r²SCAN+rVV10 left them after a search in PBEsol, and corrected for its size", "program": "VASP 6.6.1, with our DFT code for the band gap and the permittivities, and pydefect 0.10.1 for the correction"}, "notes": ["Charges from +2 to −2 were calculated, in a supercell of 48 atoms whose images lie 11.7 Å apart. There, at one mean-value k-point, away from Γ, VASP relaxed 15 defect structures with PBEsol, and then, with r²SCAN+rVV10, the best at each charge that the defect held. A relaxation stops, often at its first step in the second functional, once it is predicted to gain under 4 meV more in the first or 8 meV in the second, and that gain is counted. One that runs out of steps may have up to 50 meV left. The size correction (after Kumagai and Oba) uses a static permittivity of 34.", "VASP then ran HSE06 on one of the defect's structures and on the perfect cell, with the atoms held. Those are the states that were stable in r²SCAN or might become so, and the hybrid hasn't tested any other charge. The valence-band top is the perfect cell's highest level, moved by r²SCAN's step from its k-point to the true top, and the gap of 0.5 eV is HSE06's by our DFT code. These values leave out spin–orbit coupling, which hardly changes the ground state's gap.", "An electron that might trap itself beside it wasn't sought. Only the nearest neighbours are listed, so longer bonds may be left out."], "caution": "The crystal's structure or ground state is in some doubt; see the notes after the results.", "values": {"host_band_gap_eV": 0.48, "stable_charges": [0], "transition_levels": []}, "structure": {"cell": {"a": 8.259}, "sites": [["Ba", "8c", 0.25, 0.25, 0.25], ["Ag", "4a", 0, 0, 0], ["Sb", "4b", 0.5, 0.5, 0.5]], "relaxed_in": "r²SCAN+rVV10", "starting_structure": "a calculated one from the Alexandria database"}, "ground_state": {"method": "r²SCAN+rVV10", "program": "our DFT code", "energy_above_hull_meV_per_atom": 48, "magnetic_order": "none"}, "notes_on_the_results": {"notes": ["The defect is neutral at every Fermi level, with no level found in the gap. No positive state was found to be stable in the gap. No negative state was found to be stable in the gap.", "Counting from the valence-band top, the study from r²SCAN+rVV10's energies, in the same gap, has no level in the gap.", "At a charge of 0, it has 8 Ba at 3.45 to 3.51 Å and 6 Ag at 4.17 Å, where Sb had 8 Ba at 3.58 Å and 6 Ag at 4.13 Å.", "The remaining notes are on the crystal's structure and ground state.", "In r²SCAN+rVV10, a gap as narrow as this crystal's is often half the real one, or less."], "on_the_method": {"known_error": "This sort of defect wasn't checked systematically, but donors' levels deeper than 0.1 eV were 0.3 eV from measured ones on average, and anion vacancies' 0.5 eV."}}, "run_times": {"this_property": ["Our DFT code, r²SCAN single point, 2 runs (4 atoms): 5 s (4×4×4 k-mesh) and 6 s (7×7×7 k-mesh) on 4 vCPUs (AMD EPYC).", "Our DFT code, r²SCAN single point with band energies, 4 runs (4 atoms, 6×6×6 k-mesh): from 5 s (bands at 7 k-points) to 8 s (bands at 49 k-points) on 4 vCPUs (AMD EPYC), summing to 26 s.", "Our DFT code, HSE06 single point with band energies (4 atoms, 5×5×5 k-mesh, bands at 5 k-points): 57 s on 16 vCPUs (AMD EPYC).", "Our DFT code, r²SCAN single point with band energies (4 atoms, 5×5×5 k-mesh, bands at 4 k-points): 5 s on 4 vCPUs (Intel Xeon).", "Our DFT code, r²SCAN DFPT Γ-point phonons, permittivity and Born charges with their ground state (4 atoms, 6×6×6 k-mesh, 9×9×9 k-mesh for the density and further k-points of its own for the field's response): 98 s on 4 vCPUs (Intel Xeon).", "pydefect, finite-size charge corrections, 12 runs: 2 to 4 s each on 4 vCPUs (AMD EPYC), summing to 31 s.", "Its runs, timed or not, include those on the perfect crystal, and the semilocal search for the defect's structures."]}}